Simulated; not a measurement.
{"formula": "Fr2MnF4", "space_group": "I4/mmm", "property": "magnetic ground state among collinear orders", "method": {"name": "r²SCAN+U (U = 1.7 eV on Mn)", "program": "dft", "known_error": "On oxides and halides with a U in our tests, it told rightly whether a magnet has a net moment or is an antiferromagnet in 158 of 184, missed measured ordered moments by 0.3 μB on average, and gave an order to 10 of 11 that really have none."}, "notes": ["The moments are spins alone, and a site's is that within a sphere whose radius is about 0.4 of its atom's shortest bond.", "The values with spin–orbit coupling rest on a further run, with no atom moved and the spins started along c. All the others leave it out.", "Nearly all the compounds of Fr from which the hull is built are copies of like elements' compounds, so a missing competing phase is likelier than usual.", "In our tests on five chlorides and bromides, the gap in r²SCAN with a U was up to 1.5 eV too narrow. We have tested no fluoride, whose gap may be several eV too narrow."], "caution": "Some of these results are doubtful; see the notes after them.", "structure": {"cell": {"a": 4.388, "c": 15.113}, "sites": [["Fr", "4e", 0, 0, 0.3513], ["Mn", "2a", 0, 0, 0], ["F", "4c", 0, 0.5, 0], ["F", "4e", 0, 0, 0.1379]], "relaxed_in": "r²SCAN+U (U = 1.7 eV on Mn)", "starting_structure": "a guess, made by putting other elements into another crystal's structure, with its cell estimated from like compounds, by learned potentials and a fit to DFT's volumes"}, "values": {"magnetic_order": "antiferromagnetic", "kind_of_order_is_decided_in_this_method": true, "net_moment_μB_per_formula_unit": 0.0, "site_moments_μB": {"Mn": [4.22, -4.22]}, "with_spin_orbit": {"sizes_of_spin_moments_μB": {"Mn": 4.22}}, "without_it_on_the_same_k_points": {"sizes_of_spin_moments_μB": {"Mn": 4.22}}, "list_of_orders": [{"order": "the ground state's order (spins opposed in all of the Mn–Mn pairs at 4.39 Å and half at 8.17 Å)", "energy_meV_per_magnetic_atom": -16.4}, {"order": "spins opposed in half of the Mn–Mn pairs at 4.39 Å and half at 8.17 Å", "energy_meV_per_magnetic_atom": -8.4}, {"order": "spins opposed in none of the Mn–Mn pairs at 4.39 Å and all at 8.17 Å", "energy_meV_per_magnetic_atom": 0.0}, {"order": "parallel spins", "energy_meV_per_magnetic_atom": 0}]}, "ground_state": {"method": "r²SCAN+U", "program": "dft", "energy_above_hull_meV_per_atom": 0}, "notes_on_the_results": {"notes": ["By their coarse meshes of k-points, the list's energies can be several meV off.", "Rough estimates put some other structures of this formula higher. They rest partly on a stored DFT result in the DFT code's r²SCAN+U+rVV10, shifted by a fit to the scale of the DFT code's r²SCAN+U, and partly on a structure that a learned potential relaxed, and DFT didn't.", "Spins are opposed in all of the Mn–Mn pairs at 4.39 Å and in none at 6.21 Å. The spins form alternating (110) layers, 3.1 Å apart. The pairs that F bridges at over 140° are Mn–F–Mn at 4.39 Å (180°), all opposed.", "This is the lowest state found from four collinear starts. The list's distances and energies, per Mn, are from rougher runs with fewer k-points, on the structure relaxed from parallel spins. With the full k-points, and relaxed only where that promised a gain, this state lies 16.3 meV per Mn below parallel spins. Relaxing this order promised next to no gain, so its structure is the one to which the parallel start relaxed."]}}